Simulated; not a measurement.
{"material": "amorphous Co₆₉Nb₁₇W₁₄", "nominal_atomic_percent": {"Co": 69.0, "Nb": 17.0, "W": 14.0}, "how_its_cells_were_made": "The learned potential PET-OMat-S 1.0 cooled 4 melts of about 100 atoms (starting temperature 2000 to 2300 K) at 16 to 18 K/ps, with its pressure corrected to DFT's, to 45% of their starting temperature, and then to 300 K in a few ps. VASP, in r²SCAN at one k-point, with collinear spin from a ferromagnetic start, then relaxed each glass's atoms and volume at 0 K. So fast a quench leaves more disorder than a real glass has, and the composition may really crystallise or unmix.", "cell": "Number 4 of 4. One cell's values scatter about the glass's.", "atoms_in_the_cell": {"Co": 69, "Nb": 17, "W": 14}, "structure": {"method": "A learned potential's quench, relaxed in r²SCAN by VASP.", "cubic_cell_side_angstrom": 10.83, "positions_angstrom": {"Co": [[6.62, 10.33, 5.19], [4.58, 7.0, 5.17], [0.26, 0.82, 5.18], [4.17, 5.37, 3.42], [7.53, 5.03, 9.98], [7.92, 0.97, 9.76], [1.17, 3.19, 4.78], [5.29, 7.32, 2.49], [9.37, 8.11, 4.58], [0.17, 10.59, 1.44], [1.5, 8.88, 8.09], [10.17, 8.38, 2.24], [4.6, 9.26, 6.32], [2.58, 10.64, 2.03], [1.4, 5.29, 9.85], [5.56, 1.47, 9.42], [3.67, 6.12, 9.82], [10.04, 9.08, 8.3], [5.66, 3.53, 2.77], [2.87, 4.19, 8.28], [7.0, 5.92, 1.28], [3.73, 8.14, 8.56], [6.78, 5.12, 7.68], [9.09, 4.62, 1.1], [2.06, 1.75, 0.81], [0.65, 7.24, 4.33], [2.32, 10.33, 5.96], [10.43, 3.71, 3.06], [10.59, 5.07, 5.2], [1.34, 5.35, 3.26], [3.25, 2.06, 9.3], [4.43, 5.84, 7.44], [9.54, 2.35, 8.55], [1.93, 7.66, 10.18], [7.53, 1.26, 2.34], [4.93, 5.02, 0.99], [0.0, 9.38, 6.01], [0.2, 6.41, 0.91], [6.76, 5.68, 3.52], [2.47, 2.33, 6.68], [6.28, 0.11, 0.41], [2.93, 3.92, 10.77], [7.34, 3.01, 8.76], [7.87, 7.96, 2.42], [0.56, 1.54, 2.81], [7.96, 3.58, 2.84], [4.57, 2.5, 0.59], [7.67, 2.81, 6.58], [10.22, 2.79, 6.3], [0.72, 4.0, 1.03], [2.04, 6.47, 7.92], [8.44, 6.88, 8.31], [3.97, 0.3, 10.82], [9.23, 2.04, 4.24], [4.51, 0.77, 5.64], [6.4, 9.83, 2.59], [8.44, 4.23, 4.96], [5.34, 9.56, 9.41], [0.63, 4.48, 7.51], [8.13, 6.32, 5.86], [9.08, 4.65, 7.37], [10.64, 8.82, 10.62], [4.1, 3.08, 4.73], [10.08, 0.19, 9.74], [6.56, 8.45, 0.55], [2.84, 7.35, 3.43], [10.77, 6.93, 9.16], [1.58, 8.42, 1.56], [8.4, 8.83, 6.59]], "Nb": [[0.79, 0.59, 7.7], [9.79, 2.04, 0.84], [9.32, 6.05, 3.12], [8.93, 10.39, 3.76], [6.58, 1.88, 4.68], [6.79, 8.03, 4.55], [2.68, 5.08, 5.6], [4.84, 0.96, 2.45], [8.76, 7.17, 0.06], [4.11, 8.73, 0.76], [4.14, 9.43, 3.92], [7.0, 2.97, 0.51], [1.79, 10.36, 10.26], [2.57, 1.14, 4.22], [3.7, 0.07, 7.98], [8.9, 0.46, 6.7], [2.91, 3.44, 2.49]], "W": [[4.96, 2.81, 7.15], [1.08, 9.6, 3.74], [8.55, 10.05, 0.96], [5.14, 4.11, 9.46], [6.42, 0.25, 7.48], [5.98, 6.89, 9.64], [2.47, 7.95, 5.96], [6.21, 7.73, 7.2], [7.77, 9.3, 9.2], [0.93, 2.68, 9.56], [9.9, 4.64, 9.74], [10.55, 6.98, 6.74], [5.76, 4.79, 5.5], [2.71, 6.07, 1.3]]}}, "density": {"method": "The volume that VASP's r²SCAN gave after the learned potential's quench.", "known_error": "Against 31 measured amorphous metals it was 3% high on average, and its root-mean-square error in a change was 9%.", "g_per_cm3": 10.7}}